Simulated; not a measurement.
{"formula": "Mg2CoF6", "space_group": "R3", "property": "orbital make-up of the electronic states", "method": {"name": "r²SCAN+U (U = 2.3 eV on Co), with Löwdin's projections of the states", "program": "our DFT code", "known_error": "In our tests on eleven compounds of Cr to Ni, VASP's U, which acts on other orbitals than our DFT code's, gave the d states 1 to 9 points more of the valence edge, in one made the lowest empty state another band's, and moved the d states' centre up by up to 0.4 eV and the anion's p down by up to 0.6 in the five where those were compared, while another choice of orbitals often changes a share by 10 to 60% of itself."}, "notes": ["Our DFT code projects the states on free atoms' orbitals, made orthogonal by Löwdin's method, and our own script averages over energy, so counts and shares are approximate.", "A shell's centre is the mean energy of the middle 80% of its filled states, over all its element's atoms, and its marks are the means around their 10% and 90% points. Its count includes its share of the bonds, so a formally empty shell has one too.", "What a shell has below the lowest energy that is counted, as in the 2s bands of N, O and F, is left out, so its count can be short.", "Energies are from the valence-band top, and states are counted down to −12 eV. A shell may have gaps between its marks, so its centre is a mean and needn't be a level. Weight in a distant band can pull a mark far out, and the centre too.", "The U lowers the filled states of the shell that it acts on and raises the empty ones, so these figures depend on its size.", "The shares of the highest filled and the lowest empty state are means over any states that are degenerate with them. Those within 0.3 eV can differ, since a flatter band nearby can outweigh that state.", "The rest of the states lies in shells that aren't named, such as most elements' outer s, or in no orbital, as between the atoms. Most metals' empty p shells aren't projected on, so their neighbours' counts and shares take in part of that weight.", "The remaining notes are on the crystal's structure and ground state.", "In our tests on five chlorides and bromides, the gap in r²SCAN with a U was up to 1.5 eV too narrow. We have tested no fluoride, whose gap may be several eV too narrow.", "r²SCAN+U can choose the wrong magnetic order, or give one to a crystal that really has none."], "caution": "The crystal's structure or ground state is in some doubt; see the notes after the results.", "structure": {"cell": {"a": 5.173, "c": 13.943}, "sites": [["Mg", "3a", 0, 0, 0], ["Mg", "3a", 0, 0, 0.198], ["Co", "3a", 0, 0, 0.5049], ["F", "9b", 0.0115, 0.3399, 0.5916], ["F", "9b", 0.0308, 0.6286, 0.7666]], "relaxed_in": "r²SCAN+U (U = 2.3 eV on Co)", "starting_structure": "a calculated one from the Alexandria database"}, "values": {"filled_shells": {"Co 3d": {"electrons_per_atom": 7.1, "centre_eV": -2.06, "lower_mark_eV": -5.2, "upper_mark_eV": 0.0}, "F 2p": {"electrons_per_atom": 5.8, "centre_eV": -3.8, "lower_mark_eV": -5.4, "upper_mark_eV": -2.4}}, "shares_within_0.3_eV_of_the_valence_band_top_percent": {"Co 3d": 87, "F 2p": 13}, "shares_within_0.3_eV_of_the_conduction_band_bottom_percent": {"Co 3d": 97, "F 2p": 3, "the rest": 1}, "shares_of_the_highest_filled_state_percent": {"Co 3d": 84, "F 2p": 16}, "shares_of_the_lowest_empty_state_percent": {"Co 3d": 97, "F 2p": 2, "the rest": 1}, "other_spins_edge_below_the_valence_band_top_eV": 0.97, "other_spins_edge_above_the_conduction_band_bottom_eV": 0.94, "top_and_bottom_have_opposite_spins": false}, "ground_state": {"method": "r²SCAN+U", "program": "our DFT code", "energy_above_hull_meV_per_atom": 85, "magnetic_order": "ferromagnetic", "kind_of_order_is_decided_in_this_method": false}, "notes_on_the_results": {"notes": ["The remaining notes are on the crystal's structure and ground state.", "The magnetic order is undecided, since the lowest states are too close to rank with confidence.", "The electrons with a U may settle in several states, and this is the lowest that a search found in this cell."]}, "run_times": {"this_property": ["Our DFT code, r²SCAN+U single point with density of states (9 atoms, 6×6×6 k-mesh, 13×13×13 k-mesh for the density of states, spin-polarised): 39 s on 16 vCPUs (AMD EPYC)."]}}